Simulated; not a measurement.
{"formula": "LaMnInS3", "space_group": "Pnma", "property": "band gap", "method": {"name": "HSE06, without phonons or spin–orbit coupling", "program": "dft", "known_error": "In our tests on eight chalcogenides of divalent manganese, HSE06 missed the measured gap by 0.3 eV on average, and was about 1 eV too narrow in the one oxide."}, "notes": ["Whether the gap is direct is judged in the zone of the magnetic cell, which is twice as large as the crystal's primitive cell and folds its bands.", "HSE06 with spin–orbit coupling isn't set up here for magnets.", "Spin–orbit coupling, which is left out, may change this gap.", "The remaining notes are on the crystal's structure and ground state.", "r²SCAN can choose the wrong magnetic order, or give one to a crystal that really has none."], "caution": "The crystal's structure or ground state is in some doubt; see the notes after the results.", "structure": {"cell": {"a": 11.667, "b": 4.254, "c": 11.91}, "sites": [["La", "4c", 0.0115, 0.25, 0.1728], ["Mn", "4c", 0.2578, 0.25, 0.8119], ["In", "4c", 0.161, 0.25, 0.525], ["S", "4c", 0.1076, 0.25, 0.9451], ["S", "4c", 0.2713, 0.25, 0.2135], ["S", "4c", 0.4596, 0.25, 0.8388]], "relaxed_in": "r²SCAN", "starting_structure": "a calculated one from the Open Quantum Materials Database"}, "values": {"band_gap_eV": 2.09, "gap_type": "indirect", "least_direct_gap_eV": 2.15, "band_gap_with_spin_orbit_eV": null}, "ground_state": {"method": "r²SCAN", "program": "dft", "energy_above_hull_meV_per_atom": 68, "band_gap_eV": 1.55, "magnetic_order": "antiferromagnetic"}, "notes_on_the_results": {"notes": ["The remaining notes are on the crystal's structure and ground state.", "In its magnetic order, a distortion shifts atoms by up to 0.03 Å, which is averaged out in the structure that is given."]}, "run_times": {"this_property": ["HSE06 single point with band energies (48 atoms, 4 k-points, bands at 8 k-points, spin-polarised): 2.2 min on 32 vCPUs (AMD EPYC)."]}}